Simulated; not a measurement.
{"formula": "Y2Cr2C3", "space_group": "C2/m", "property": "magnetocrystalline anisotropy and orbital moments", "method": {"name": "r²SCAN with spin–orbit coupling, by second variation with a local stand-in for r²SCAN's exchange–correlation kernel in the spins' response", "program": "dft", "known_error": "On 20 ferromagnetic metals in our tests, given their measured structures and orders, it had the measured easy direction for 15 and the anisotropy constant within a factor of two for 10, but another order can reverse its sign."}, "notes": ["In the calculated order, spins are opposed in all of the Cr–Cr pairs at 2.70 Å and in none at 3.33 Å. The real crystal's pattern can be another.", "Orbital moments are means over a site's atoms, within atomic spheres, in second variation, and positive where parallel to the atom's spin.", "The finest k-mesh has 1,848 points, with 112 empty bands and a smearing of 0.1 eV.", "The anisotropy is for 0 K, and includes the dipolar energy. We haven't tested the orbital moments against measurements.", "An element's sites are numbered as they come in the structure.", "The remaining notes are on the crystal's structure and ground state.", "A crystal with this formula and space group has been made, but this one began from another, predicted structure, and needn't have the same arrangement of atoms.", "r²SCAN puts the magnetic metals Cr, Fe and Co too low in energy beside many of their compounds, so one that has been made can seem unstable, most of all where that element is among its competing phases.", "r²SCAN can give a metal moments that are too large, or that the real one lacks, and can choose the wrong order."], "caution": "The crystal's structure or ground state is in some doubt; see the notes after the results.", "structure": {"cell": {"a": 11.349, "b": 3.329, "c": 5.592, "beta": 115.02}, "sites": [["Y", "4i", 0.392, 0, 0.1756], ["Cr", "4i", 0.1631, 0, 0.3217], ["C", "2a", 0, 0, 0], ["C", "4i", 0.2485, 0, 0.7177]], "relaxed_in": "r²SCAN", "starting_structure": "a guess, made by putting other elements into a structure that a learned potential had relaxed, and scaling its cell"}, "values": {"anisotropy_constant_MJ_per_m3": 0.36, "anisotropy_energy_meV_per_magnetic_atom": 0.11, "easy_axis": "[1 0 −0.95]", "hard_axis": "[0.37 0 1]", "direction_is_clear_of_the_k_point_error": true, "orbital_moments_μB": {"spins along [1 0 −0.95]": {"Cr": -0.014}, "spins along b": {"Cr": -0.011}}}, "ground_state": {"method": "r²SCAN", "program": "dft", "energy_above_hull_meV_per_atom": 29, "magnetic_order": "antiferromagnetic"}, "notes_on_the_results": {"notes": ["Spin–orbit coupling is added to the collinear state by second variation. In r²SCAN the spin moments within atomic spheres are Cr ±1.28, C1 ±0.18, C2 ±0.06 μB.", "The easiest direction is [1 0 −0.95]. Spins along b cost 0.106 meV per magnetic atom more, and along [0.37 0 1], the hardest, 0.277. The barrier between the first two is K = 0.356 MJ/m³, to within about 0.004 from the k-points and their smearing.", "In meV per magnetic atom, the energy along b less that along [1 0 −0.95] is made of +0.108 from spin–orbit coupling in second variation and −0.001 from the dipolar fields of every atom's moment (without a sample's shape). Half the change in each element's spin–orbit energy is Y +0.026, Cr +0.081, C +0.000. That splits what two elements cause together equally between them, and would add up to the first part if second order were exact.", "The remaining notes are on the crystal's structure and ground state.", "The crystal lies 29 meV per atom above another structure of this formula, one from the Materials Project in space group C2/m too but with its atoms arranged differently."]}, "run_times": {"this_property": ["r²SCAN single point with force-theorem magnetic anisotropy, 2 runs (14 atoms, 231 k-points, spin-polarised): 1.8 min and 2.1 min (1,848-point k-mesh for the non-self-consistent bands) on 16 vCPUs.", "pymatgen, Ewald sums of magnetic dipoles: 1 s on 4 vCPUs (AMD EPYC).", "Together these used 62 vCPU-minutes."]}}